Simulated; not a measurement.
{"formula": "Bi3SbTe6", "space_group": "P2_1/m", "property": "electronic permittivity and Born charges", "method": {"name": "HSE06 perturbation theory, with the ions held, on the structure from r²SCAN+rVV10", "program": "dft", "known_error": "In our tests of HSE06 on 19 crystals without moments, the electronic permittivity was typically 2% from the measured one, and at worst 35% too low."}, "notes": ["Those differ slightly, which adds to the error of any difference between the runs, and can by itself fail a check.", "The structure's stability wasn't tested in HSE06.", "The remaining notes are on the crystal's structure and ground state.", "The ground state's band edges weren't searched for again with spin–orbit coupling, so its gap with that may be too wide. The ground state's two gaps alone don't show whether spin–orbit coupling has inverted the bands.", "Without spin–orbit coupling, the gap in r²SCAN+rVV10 of a compound of Pb, Bi or Po can be far wider than the real one, as it is in PbTe and Bi₂Te₃.", "With spin–orbit coupling a gap in r²SCAN+rVV10 is usually too narrow, unless the bands are inverted, so it needn't be nearer the real one than the gap without."], "caution": "Some of these results are doubtful; see the notes after them.", "values": {"electronic_permittivity": null, "refractive_index": null, "principal_refractive_indices": null, "birefringence": null, "reflectance_below_the_gap": null, "electronic_polarisability_Å3_per_formula_unit": null, "electronic_permittivity_tensor": null, "born_charges_e": null}, "structure": {"cell": {"a": 13.019, "b": 4.34, "c": 13.323, "beta": 109.01}, "sites": [["Bi", "2e", 0.0502, 0.25, 0.3321], ["Bi", "2e", 0.424, 0.25, 0.8574], ["Bi", "2e", 0.6513, 0.25, 0.5651], ["Sb", "2e", 0.816, 0.25, 0.0295], ["Te", "2e", 0.0264, 0.25, 0.8834], ["Te", "2e", 0.2411, 0.25, 0.2613], ["Te", "2e", 0.388, 0.25, 0.0692], ["Te", "2e", 0.4337, 0.25, 0.6124], ["Te", "2e", 0.7548, 0.25, 0.2152], ["Te", "2e", 0.8688, 0.25, 0.5078]], "relaxed_in": "r²SCAN+rVV10", "starting_structure": "a calculated one from the Alexandria database"}, "ground_state": {"method": "r²SCAN+rVV10", "program": "dft", "energy_above_hull_meV_per_atom": 43, "magnetic_order": "none"}, "notes_on_the_results": {"notes": ["The numbers that follow are only as calculated, and are too unsure to count as results. The response to a field didn't converge with the k-points of our usual mesh, and no finer one was run.", "Electronic permittivity ε∞, with the ions held: 20.97 along b, and from 13.19 to 18.88 in the plane of a and c, with a mean of 17.68. Well below the gap and above the vibrations, the mean gives a refractive index of 4.205, and the birefringence is 0.948. Light that passes straight through the layers has indices of 3.643 and 4.579, which differ by 0.936.", "Born charges in e, as means over directions, with their range over an element's sites: Bi +4.04 to +5.94, Sb +4.88, Te −4.56 to −2.64.", "Where the gap without exact exchange is narrow or closed, as it is here, HSE06's electronic permittivity can be far off.", "Spin–orbit coupling may invert the bands, and these values, which leave it out, could then be far off."]}, "run_times": {"this_property": ["HSE06 single point (20 atoms, 15 k-points): 53 s on 16 vCPUs (Intel Xeon).", "HSE06 DFPT permittivity and Born charges with their ground state (20 atoms, 15 k-points): 42 min on 32 vCPUs (AMD EPYC).", "r²SCAN DFPT permittivity and Born charges with their ground state (20 atoms, 15 k-points): 2.4 min on 16 vCPUs (AMD EPYC).", "r²SCAN DFPT permittivity and Born charges with their ground state (20 atoms, 36 k-points, 144-point k-mesh for the density and further k-points of its own for the field's response): 12 s on one H100 GPU.", "Together these used 23 vCPU-hours and 12 s of an H100."]}}